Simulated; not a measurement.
{"formula": "Cd2SnSiAs4", "space_group": "I-4", "property": "electric field gradients and quadrupole couplings", "method": {"name": "r²SCAN+rVV10", "program": "dft", "known_error": "In our tests on 74 crystals, 83 quadrupole couplings of various elements lay typically 10% from the measured ones, and within 25% four times in five, though small ones can be far off."}, "notes": ["The gradients are for atoms at rest. Vzz is the tensor's principal value of largest size. A coupling is the size of eQVzz/h, for the isotope's tabulated quadrupole moment Q (Stone, IAEA, INDC(NDS)-0833, 2021). A site's number counts its element's sites in the structure's order.", "Spin–orbit coupling is left out, which can move the gradients at and beside Sn. In our tests it moved some heavy elements' by next to nothing, and Bi's in Bi₂Se₃ by over half."], "caution": "Some of these results are doubtful; see the notes after them.", "values": {"sites": {"Cd1": {"Vzz_1e21_V_per_m2": 0.55, "asymmetry": 0.0}, "Cd2": {"Vzz_1e21_V_per_m2": 7.07, "asymmetry": 0.0}, "Sn": {"Vzz_1e21_V_per_m2": -0.66, "asymmetry": 0.0}, "Si": {"Vzz_1e21_V_per_m2": 0.165, "asymmetry": 0.0}, "As": {"Vzz_1e21_V_per_m2": -13.8, "asymmetry": 0.83, "Vzz_axis": "at 88° to its shortest bond (to Si)", "isotope": "75As", "quadrupole_coupling_size_MHz": 104, "highest_NQR_line_MHz": 57.4}}}, "structure": {"cell": {"a": 5.999, "c": 11.454}, "sites": [["Cd", "2a", 0, 0, 0], ["Cd", "2c", 0, 0.5, 0.25], ["Sn", "2b", 0, 0, 0.5], ["Si", "2d", 0, 0.5, 0.75], ["As", "8g", 0.228, 0.2697, 0.6333]], "relaxed_in": "r²SCAN+rVV10", "starting_structure": "a calculated one, made by putting other elements into a structure from the Materials Project or the Crystallography Open Database and relaxing it with the learned potential PET-OMat"}, "ground_state": {"method": "r²SCAN+rVV10", "program": "dft", "energy_above_hull_meV_per_atom": 2, "magnetic_order": "none"}, "notes_on_the_results": {"notes": ["By Löwdin's projections, As's p orbital along the axis of Vzz holds 1.59 electrons, and the two across it 1.22 each on average. These counts move charge from anions to cations, so they compare only between sites with like neighbours, and to about 0.03 electron. They can explain a change of tens of percent in a gradient, but no smaller one.", "Where the asymmetry is near 1, Vzz's sign and axis say little.", "The remaining notes are on the crystal's structure and ground state.", "At its size, the gap in r²SCAN+rVV10 is typically 20 to 40% too narrow, by our tests, and can be under half the real one."]}, "run_times": {"this_property": ["r²SCAN+rVV10 single point with electric field gradients (8 atoms, 200 k-points): 16 s on 4 vCPUs (AMD EPYC).", "r²SCAN+rVV10 single point (8 atoms, 200 k-points): 48 s on 4 vCPUs (Intel Xeon).", "Together these used 4.3 vCPU-minutes."]}}